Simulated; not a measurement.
{"formula": "Cu2CoSnS4", "space_group": "I-42m", "property": "the optical frequencies, with the atoms that move in each", "method": {"name": "lattice dynamics at Γ, starting from the crystal as relaxed in r²SCAN+D4", "program": "our DFT code", "run_in": "r²SCAN+D4", "as_run": ["Our DFT code calculated the vibrations at Γ from displacements in r²SCAN+D4, for the relaxed crystal, in its magnetic order and averaged over that order's domains."], "in_general": "The harmonic frequencies at the zone centre of the primitive cell are calculated in the ground state's own method and magnetic order, for a metal or an insulator. They leave out the longitudinal shift, anharmonicity and the rest of the zone, so they can't show that a crystal is stable. Against 15 or more crystals' measurements, r²SCAN's and HSE06's highest frequency was typically 2 or 3% off, more if soft. Our DFT code gives the force constants, or VASP the forces on displaced atoms, from which our own scripts take them. The scripts impose the crystal's symmetry and the acoustic sum rule, and find the modes."}, "notes": ["Our DFT code calculated the vibrations at Γ from displacements in r²SCAN+D4, for the relaxed crystal, in its magnetic order and averaged over that order's domains."], "structure": {"cell": {"a": 5.353, "c": 10.671}, "sites": [["Cu", "4d", 0, 0.5, 0.25], ["Co", "2a", 0, 0, 0], ["Sn", "2b", 0, 0, 0.5], ["S", "8i", 0.2361, 0.2361, 0.1316]], "relaxed_in": "r²SCAN+D4", "starting_structure": "a measured one from the Crystallography Open Database"}, "values": {"lowest_optical_vibration_at_Γ_in_cm⁻¹": 82, "highest_vibration_at_Γ_without_the_longitudinal_shift_in_cm⁻¹": 350}, "notes_on_the_results": {"notes": ["Optical vibrations at Γ in cm⁻¹, each with the element that has the largest share of its kinetic energy: 82 (×2, 47% Cu), 90 (90% Cu), 109 (×2, 60% Cu), 111 (48% Sn), 163 (67% Cu), 171 (×2, 38% Cu), 261 (×2, 73% S), 289 (100% S), 294 (100% S), 313 (90% S), 316 (×2, 77% S), 320 (60% S), 322 (100% S), 334 (×2, 82% S), 350 (85% S). In a polar crystal these are the transverse frequencies.", "Each element's frequency in cm⁻¹, if one of its atoms moved in every primitive cell, all in step, with the other atoms held, as a root mean square over sites and directions: Cu 139, Co 200, Sn 166 and S 286. The root mean square of all the frequencies at Γ, with the three acoustic ones as zero, is 233 cm⁻¹."]}, "run_times": {"this_calculation": ["Our DFT code, r²SCAN+D4 finite-difference Γ-point phonons with their ground state (16 atoms, 144 k-points, spin-polarised): 42 min on 16 vCPUs (AMD EPYC)."]}}